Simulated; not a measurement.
{"formula": "MgGaAlS4", "space_group": "I-4", "property": "Pockels effect", "method": {"name": "r²SCAN perturbation theory for χ⁽²⁾, the Raman tensors, the Born charges and the vibrations at Γ, in a clamped cell at 0 K and at low optical frequency", "program": "The DFT code, with our own scripts for combining those by Veithen, Gonze and Ghosez's formula", "known_error": "In our tests on ten bulk crystals with gaps over 1.5 eV in r²SCAN, a main entry was typically 16% from the measured one and 0.6 to 1.3 times it, but three or four times off against films of AlN and GaN, and other entries were rougher."}, "notes": ["r is in Voigt's notation, with x, y and z along a, b and c. Symmetry gives the entries that aren't listed, and all change sign in the inverted crystal.", "Each largest value is over all polarisations of the light and directions of the field. The field's sense, which isn't given, is the one that makes r positive, and its parts' signs follow that.", "A field E changes the refractive index n by −n³rE/2.", "The remaining notes are on the crystal's structure and ground state.", "The gap in r²SCAN is typically 20 to 30% too narrow, by our tests."], "values": {"largest_r_pm_per_V": 1.94, "largest_n3r_pm_per_V": 18.7, "largest_n3r_over_the_permittivity_along_the_field_pm_per_V": 2.59, "of_the_largest_r": {"light_polarised": "at θ = 50° from z and φ = 44° from x", "field": "at θ = 65° from z and φ = 51° from x", "electrons_part_pm_per_V": 1.75, "ions_part_pm_per_V": 0.19, "clamped_permittivity_along_the_field": 7.22, "vibrations_that_give_most": [{"frequency_cm-1": 125, "part_pm_per_V": 0.63, "kinetic_energy": "69% on S, 16% on Ga and 11% on Mg"}, {"frequency_cm-1": 348, "part_pm_per_V": -0.43, "kinetic_energy": "68% on S, 19% on Mg and 12% on Ga"}]}, "r_pm_per_V": {"r41": 1.78, "r63": 1.4, "r51": -0.18, "r13": 0.03}, "electrons_parts_pm_per_V": {"r41": 1.53, "r63": 1.58, "r51": -0.02, "r13": -0.02}, "ions_parts_pm_per_V": {"r41": 0.25, "r63": -0.18, "r51": -0.16, "r13": 0.05}, "refractive_indices_for_light_polarised": {"across c": 2.113, "along c": 2.149}}, "structure": {"cell": {"a": 5.52, "c": 10.179}, "sites": [["Mg", "2a", 0, 0, 0], ["Ga", "2b", 0, 0, 0.5], ["Al", "2c", 0, 0.5, 0.25], ["S", "8g", 0.2314, 0.242, 0.3676]], "relaxed_in": "r²SCAN", "starting_structure": "a calculated one, made by putting other elements into a structure from the Materials Project or the Crystallography Open Database and relaxing it with the learned potential PET-OMat"}, "ground_state": {"method": "r²SCAN", "program": "dft", "energy_above_hull_meV_per_atom": 8, "magnetic_order": "none"}, "notes_on_the_results": {"notes": ["The electrons' response keeps r²SCAN's own gap, which is about 3.7 eV on its k-mesh, though a mesh can miss the band edges. The cell is clamped, as above its acoustic resonances, so the part that a piezoelectric strain adds is left out.", "The product n³r is largest for about the same light and field as r.", "The ratio of n³r to the clamped permittivity along the field is largest for about the same light and field as r."]}, "run_times": {"this_property": ["r²SCAN DFPT Raman tensors and χ⁽²⁾ with their ground state (7 atoms, 3×3×3 k-mesh, 6×6×6 k-mesh for the density and further k-points of its own for the field's response): 56 s on 16 vCPUs (AMD EPYC).", "r²SCAN DFPT Γ-point phonons, permittivity and Born charges with their ground state (7 atoms, 4×4×4 k-mesh, further k-points of its own for the field's response): 18 s on 16 vCPUs (AMD EPYC).", "Together these used 20 vCPU-minutes."]}}